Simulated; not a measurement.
{"formula": "Li2NpZrO6", "space_group": "R3", "property": "magnetic ground state among collinear orders", "method": {"name": "r²SCAN", "program": "dft", "known_error": "On compounds of Ce, Yb and the actinides in our tests, it told rightly whether a magnet has a net moment or is an antiferromagnet in 29 of 41, and gave moments to 30 of 43 that have no magnetic order."}, "notes": ["The moments are spins alone, and a site's is that within a sphere whose radius is about 0.4 of its atom's shortest bond.", "A label such as O1 counts that element's sites, in the structure's order.", "The values with spin–orbit coupling rest on a further run, with no atom moved and the spins started along c. All the others leave it out. A small change in an actinide's spin doesn't show that the coupling matters little.", "A partly filled 5f shell has several states in r²SCAN, and a calculation can end in one that is up to 0.1 eV per atom above the lowest, with another gap and another ranking of the magnetic orders.", "The moments on neptunium are the spins alone, without the orbital moment, which opposes the spin and is usually as large or larger. The real moments on neptunium, and their order, may be quite different, or they may vanish.", "r²SCAN puts the filled 5f levels of neptunium too high and the empty ones too low, so the real gap may be much wider than r²SCAN's, as it was by 1.5 to 2 eV in our tests of three dioxides.", "With spin–orbit coupling a gap in r²SCAN is usually too narrow, so it needn't be nearer the real one than the gap without."], "caution": "Some of these results are doubtful; see the notes after them.", "values": {"magnetic_order": "antiferromagnetic", "kind_of_order_is_decided_in_this_method": true, "net_moment_μB_per_formula_unit": 0.0, "site_moments_μB": {"Np": [1.02, -1.02], "O1": [0.04, -0.04], "O2": [0.04, -0.04]}, "with_spin_orbit": {"sizes_of_spin_moments_μB": {"Np": 0.95}}, "without_it_on_the_same_k_points": {"sizes_of_spin_moments_μB": {"Np": 1.02}}, "list_of_orders": [{"order": "the ground state's order (spins opposed in none of the Np–Np pairs at 5.30 Å and all at 5.69 Å)", "energy_meV_per_magnetic_atom": -0.7}, {"order": "spins opposed in 2/3 of the Np–Np pairs at 5.30 Å and 1/3 at 5.69 Å", "energy_meV_per_magnetic_atom": -0.5}, {"order": "parallel spins", "energy_meV_per_magnetic_atom": 0}, {"order": "spins opposed in 2/3 of the Np–Np pairs at 5.30 Å and 2/3 at 5.69 Å", "energy_meV_per_magnetic_atom": 0.4}]}, "structure": {"cell": {"a": 5.301, "c": 14.405}, "sites": [["Li", "3a", 0, 0, 0], ["Li", "3a", 0, 0, 0.4907], ["Np", "3a", 0, 0, 0.7128], ["Zr", "3a", 0, 0, 0.2154], ["O", "9b", 0.0336, 0.3431, 0.7897], ["O", "9b", 0.0335, 0.6856, 0.2918]], "relaxed_in": "r²SCAN", "starting_structure": "a calculated one from the Alexandria database"}, "ground_state": {"method": "r²SCAN", "program": "dft", "energy_above_hull_meV_per_atom": 53}, "notes_on_the_results": {"notes": ["By their coarse meshes of k-points, the list's energies can be several meV off.", "Spins are parallel out to 5.30 Å, and opposed in all of the Np–Np pairs at 5.69 Å and in all at 7.78 Å. The spins form alternating (001) layers, 4.8 Å apart.", "This is the lowest state found from five collinear starts. The list's distances and energies, per Np, are from rougher runs with fewer k-points, on the structure relaxed from parallel spins. With the full k-points, and relaxed only where that promised a gain, this state lies 0.7 meV per Np below parallel spins. Relaxing this order promised next to no gain, so its structure is the one to which the parallel start relaxed. The list leaves out the state without moments, which lies at +661."]}}